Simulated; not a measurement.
{"formula": "RuSbAs", "space_group": "P2_1/c", "property": "relaxed structure and formation energy", "method": {"name": "r²SCAN", "program": "dft", "known_error": "On compounds other than oxides and halides in our tests, it missed measured formation enthalpies by 0.06 eV per atom and volumes by 1.6% on average. Its competing phases and elements may have used any of our builds. Put on one zero, their energies agreed within 0.13 meV per atom in nine of ten, but about one magnetic run in fifty ended in another state."}, "notes": ["A learned potential took the relaxation's first steps, and DFT finished it. No distortion of lower symmetry was looked for, except any that an order of spins or orbitals brings, so the crystal may be unstable against one.", "The values with spin–orbit coupling rest on a further run, with no atom moved. All the others leave it out.", "The hull is built from a list of measured and predicted phases of these elements, in the same method. Most of those were relaxed by a learned potential and then loosely by DFT, which in a few left the potential's cell as it was.", "In our tests the cohesive energies of 22 transition metals missed by 0.4 eV per atom on average, and a compound carries its elements' errors in proportion."], "caution": "Some of these results are doubtful; see the notes after them.", "values": {"formation_energy_eV_per_atom": -0.348, "energy_above_hull_meV_per_atom": 20, "cohesive_energy_eV_per_atom": 4.25, "band_gap_eV": 0.35, "gap_is_direct": false, "least_direct_gap_eV": 0.7, "density_g_per_cm3": 8.62, "volume_Å3_per_atom": 19.11, "magnetic_order": "none", "formation_energy_with_spin_orbit_eV_per_atom": -0.347, "band_gap_with_spin_orbit_eV": 0.37, "least_direct_gap_with_spin_orbit_eV": 0.71, "dimensions_of_bonding": 3, "is_polar": false, "nearest_neighbours_Å": {"Ru–As": 2.49, "Ru–Sb": 2.61}, "neighbours": {"Ru": "3 As (1 at 2.49, 1 at 2.50 and 1 at 2.52 Å), 3 Sb (1 at 2.61, 1 at 2.62 and 1 at 2.65 Å) and 2 Ru at 2.99 and 3.22 Å", "Sb": "3 Ru (1 at 2.61, 1 at 2.62 and 1 at 2.65 Å) and 3 As (1 at 2.69, 1 at 3.09 and 1 at 3.12 Å) [1 more As at 3.48 Å]", "As": "3 Ru (1 at 2.49, 1 at 2.50 and 1 at 2.52 Å) and 3 Sb (1 at 2.69, 1 at 3.09 and 1 at 3.12 Å)"}, "shortest_distances_of_other_pairs_Å": {"Sb–Sb": 3.58}, "lowest_mixture_of_other_formulas": [{"formula": "RuAs2", "space_group": "Pnnm", "share_of_atoms": 0.5, "formation_energy_eV_per_atom": -0.451, "structure_is_from": "the Materials Project"}, {"formula": "RuSb2", "space_group": "Pnnm", "share_of_atoms": 0.5, "formation_energy_eV_per_atom": -0.286, "structure_is_from": "the Materials Project"}], "energy_above_that_mixture_meV_per_atom": 20}, "measured": ["Measured on RuAsSb (loellingite, Pnnm): density 8.45 g/cm³ (298 K)."], "structure": {"cell": {"a": 6.205, "b": 6.464, "c": 6.505, "beta": 118.49}, "sites": [["Ru", "4e", 0.2368, 0.0066, 0.4916], ["Sb", "4e", 0.335, 0.6342, 0.6668], ["As", "4e", 0.1575, 0.1402, 0.8128]], "relaxed_in": "r²SCAN", "before_relaxation": {"source": "a calculated one from the Alexandria database", "space_group": "P2_1/c", "cell": {"a": 6.224, "b": 6.498, "c": 6.553, "beta": 118.33}, "sites": [["Ru", "4e", 0.2369, 0.0069, 0.4909], ["Sb", "4e", 0.3352, 0.6346, 0.6657], ["As", "4e", 0.1573, 0.1424, 0.8115]]}}, "notes_on_the_results": {"notes": ["With a gap as narrow as this crystal's, r²SCAN can put the wrong valley lowest, as it does in Ge.", "Through its 3 As, Ru shares an edge with 1 Ru, and corners with 4 Ru (Ru–As–Ru 128 to 129°) and 9 Sb. Through its 3 As, Sb shares edges with 2 Sb, and corners with 9 Ru and 2 Sb (Sb–As–Sb 175°).", "The formation energy is relative to hcp Ru, rhombohedral Sb and black As (not its usual form).", "Another structure of this formula, one from the Materials Project in space group P2/m, lies 82 meV per atom above the crystal.", "No moments survive from a start with parallel spins.", "The band gap is indirect, from the zone-boundary point k = (0, 0.5, 0) to a point near k = (0.52, 0, −0.27). The least direct gap lies at a point near k = (0.36, 0.01, 0.28). Here k is in the reciprocal axes of the conventional cell.", "In r²SCAN, a gap as narrow as this crystal's is often half the real one, or less."]}, "run_times": {"relaxation_and_ground_state": ["The learned potential PET-MAD, first guess at the structure, which DFT may not use (12 atoms): 17 s on 4 vCPUs (AMD EPYC).", "r²SCAN single point, 4 runs (12 atoms): from 12 s (60 k-points) to 22 s (180 k-points) on 4 vCPUs (AMD EPYC), summing to 71 s.", "r²SCAN relaxation (12 atoms, 96 k-points, 7 steps): 15 s on 16 vCPUs (AMD EPYC).", "r²SCAN single point with band energies, 2 runs (12 atoms, 5×5×5 k-mesh): 11 s (bands at 66 k-points) and 16 s (bands at 186 k-points) on 16 vCPUs (AMD EPYC).", "r²SCAN single point with band energies (12 atoms, 5×5×5 k-mesh, bands at 27 k-points): 23 s on 4 vCPUs (AMD EPYC).", "r²SCAN+SOC single point with band energies (12 atoms, 60 k-points, bands at 15 k-points): 16 s on 16 vCPUs (AMD EPYC).", "Together these used 23 vCPU-minutes."]}}